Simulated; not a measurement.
{"formula": "TlAgCa2Cl6", "space_group": "R3", "property": "band gap", "method": {"name": "HSE06, without phonons or spin–orbit coupling, but for the values that name the coupling", "program": "dft", "known_error": "In our tests on ten halides of Tl or Pb, HSE06 without spin–orbit coupling missed the measured gap by 0.3 eV on average, either way."}, "notes": ["HSE06's band edges were sought on its k-mesh, at points where the ground state's bands lie at or near their edges, and where its own levels pointed to a narrower gap. So a place that symmetry doesn't fix is usually taken from those bands, and is only rough.", "The change that spin–orbit coupling makes to the gap is from HSE06 made self-consistent with it.", "In our tests on five halides of Tl or Pb, HSE06's gap with the coupling was 0.4 to 1.0 eV narrower than the measured one.", "Coordinates of k are in the reciprocal axes of the conventional cell."], "structure": {"cell": {"a": 7.149, "c": 18.531}, "sites": [["Tl", "3a", 0, 0, 0], ["Ag", "3a", 0, 0, 0.4759], ["Ca", "3a", 0, 0, 0.27], ["Ca", "3a", 0, 0, 0.78], ["Cl", "9b", 0.0091, 0.3589, 0.5305], ["Cl", "9b", 0.0136, 0.589, 0.0324]], "relaxed_in": "r²SCAN+rVV10", "starting_structure": "a calculated one from the Alexandria database"}, "values": {"band_gap_eV": 4.96, "gap_type": "indirect", "valence_top_at": "near k = (0.36, −0.13, 1.4)", "conduction_bottom_at": "zone-boundary point k = (0, 0, 1.5)", "least_direct_gap_eV": 4.99, "least_direct_gap_at": "zone-boundary point k = (0, 0, 1.5)", "band_gap_with_spin_orbit_eV": 4.77, "least_direct_gap_with_spin_orbit_eV": 4.81}, "ground_state": {"method": "r²SCAN+rVV10", "program": "dft", "energy_above_hull_meV_per_atom": 46, "band_gap_eV": 4.12, "band_gap_with_spin_orbit_eV": 3.92, "magnetic_order": "none"}, "run_times": {"this_property": ["HSE06 single point with band energies, 2 runs (10 atoms): 18 s (16 k-points, bands at 4 k-points) and 33 s (25 k-points, bands at 6 k-points) on 16 vCPUs (Intel Xeon).", "HSE06+SOC single point with band energies (10 atoms, 16 k-points, bands at 4 k-points): 3.6 min on 16 vCPUs (Intel Xeon).", "Together these used 72 vCPU-minutes."]}}